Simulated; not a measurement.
{"formula": "TaCo3", "space_group": "R-3m", "property": "orbital make-up of the electronic states", "method": {"name": "r²SCAN, with Löwdin's projections of the states", "program": "our DFT code", "known_error": "In our tests on 61 crystals, our DFT code and VASP agreed within 0.05 eV on a centre and 1 point on a share nine times in ten, but another choice of orbitals often changes a share by 10 to 60% of itself, and typically moves a centre by 0.1 eV, or by 0.3 for an early metal's d and 0.7 for a metal's p."}, "notes": ["Our DFT code projects the states on free atoms' orbitals, made orthogonal by Löwdin's method, and our own script averages over energy, so counts and shares are approximate.", "A shell's centre is the mean energy of the middle 80% of its filled states, over all its element's atoms, and its marks are the means around their 10% and 90% points. Its count includes its share of the bonds, so a formally empty shell has one too.", "Energies are from the Fermi level, and states are counted down to −12 eV, or −17 for Ta 5d. A shell may have gaps between its marks, so its centre is a mean and needn't be a level. Weight in a distant band can pull a mark far out, and the centre too.", "Densities of states are of both spins, and are converged to about 5%, except beside narrow peaks and in dips. Those at the Fermi level are averaged over about 0.1 eV, so beside a steep edge they take in its tail.", "The rest of the states lies in shells that aren't named, such as most elements' outer s, or in no orbital, as between the atoms. Most metals' empty p shells aren't projected on, so their neighbours' counts and shares take in part of that weight.", "These states are calculated without spin–orbit coupling, which would split Ta 5d.", "The remaining notes are on the crystal's structure and ground state.", "r²SCAN puts the magnetic metals Cr, Fe and Co too low in energy beside many of their compounds, so one that has been made can seem unstable, most of all where that element is among its competing phases.", "r²SCAN can give a metal moments that are too large, or that the real one lacks, and can choose the wrong order."], "structure": {"cell": {"a": 5.13, "c": 18.709}, "sites": [["Ta", "3a", 0, 0, 0], ["Ta", "6c", 0, 0, 0.218], ["Co", "9e", 0.5, 0, 0], ["Co", "18h", 0.1753, 0.8247, 0.1102]], "relaxed_in": "r²SCAN", "starting_structure": "a measured one from the Crystallography Open Database"}, "values": {"filled_shells": {"Ta 5d": {"electrons_per_atom": 4.1, "centre_eV": -3.15, "lower_mark_eV": -5.0, "upper_mark_eV": -1.0}, "Co 3d": {"electrons_per_atom": 7.9, "centre_eV": -1.97, "lower_mark_eV": -4.0, "upper_mark_eV": -0.5}}, "states_at_the_fermi_level_per_eV_per_atom": 0.75, "mean_states_per_eV_per_atom_in_ranges_from_the_fermi_level": {"−1.5 to 0 eV": 1.81, "−0.3 to 0 eV": 1.12, "0 to 0.3 eV": 0.43, "0 to 1.5 eV": 0.66}, "shares_at_the_fermi_level_percent": {"Co 3d": 86, "Ta 5d": 5, "the rest": 9}, "states_at_the_fermi_level_per_eV_per_atom_of_its_element": {"Ta 5d": 0.15, "Co 3d": 0.87}}, "ground_state": {"method": "r²SCAN", "program": "our DFT code", "energy_above_hull_meV_per_atom": 21, "magnetic_order": "ferromagnetic"}, "notes_on_the_results": {"notes": ["Within 1.5 eV of the Fermi level the density of states, per eV and atom and averaged over about 0.1 eV, is highest (2.32) at −1.00 eV. Within 1.5 eV of the Fermi level it is lowest (0.37) at +0.60 eV."]}, "run_times": {"this_property": ["Our DFT code, r²SCAN single point with density of states (12 atoms, 8×8×8 k-mesh, 15×15×15 k-mesh for the density of states, spin-polarised): 71 s on 16 vCPUs (AMD EPYC)."]}}